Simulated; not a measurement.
{"formula": "Tl2PbSn", "space_group": "P4mm", "property": "relaxed structure and formation energy", "method": {"name": "r²SCAN+rVV10", "program": "dft"}, "notes": ["The values with spin–orbit coupling rest on a further run, with no atom moved. All the others leave it out.", "The hull is built from a list of measured and predicted phases of these elements, in the same method. Most of those were relaxed by a learned potential and then loosely by DFT, which in a few left the potential's cell as it was.", "Without spin–orbit coupling, which lowers free atoms of Tl, Pb, Bi and Po, the cohesive energy is too high.", "The states at the Fermi level are averaged over about 0.1 eV.", "A label such as Tl1 counts that element's sites, in the structure's order.", "The formation energy is relative to hcp Tl, fcc Pb and grey Sn.", "Our list of phases has no other structure of this formula, so none was compared."], "structure": {"cell": {"a": 3.429, "c": 9.926}, "sites": [["Tl", "1a", 0, 0, 0], ["Tl", "1b", 0.5, 0.5, 0.2598], ["Pb", "1a", 0, 0, 0.5184], ["Sn", "1b", 0.5, 0.5, 0.754]], "relaxed_in": "r²SCAN+rVV10", "before_relaxation": {"source": "a calculated one, made by putting other elements into a structure from the Materials Project or the Crystallography Open Database and relaxing it with the learned potential PET-OMat", "space_group": "P4mm", "cell": {"a": 3.39, "c": 10.952}, "sites": [["Tl", "1a", 0, 0, 0], ["Tl", "1b", 0.5, 0.5, 0.2801], ["Pb", "1a", 0, 0, 0.5332], ["Sn", "1b", 0.5, 0.5, 0.7614]]}}, "values": {"formation_energy_eV_per_atom": 0.032, "energy_above_hull_meV_per_atom": 42, "cohesive_energy_eV_per_atom": 2.79, "band_gap_eV": 0.0, "states_at_fermi_level_per_eV_per_atom": 0.42, "unenhanced_sommerfeld_coefficient_mJ_per_K2_per_mol_of_atoms": 0.99, "density_g_per_cm3": 10.46, "volume_Å3_per_atom": 29.17, "magnetic_order": "none", "formation_energy_with_spin_orbit_eV_per_atom": 0.041, "band_gap_with_spin_orbit_eV": 0.0, "states_at_fermi_level_with_spin_orbit_per_eV_per_atom": 0.47, "dimensions_of_bonding": 3, "is_polar": true, "nearest_neighbours_Å": {"Pb–Sn": 3.37, "Tl–Tl": 3.43}, "neighbours": {"Tl1": "8 Tl (4 at 3.43 and 4 at 3.54 Å) and 4 Sn at 3.44 Å [cuboctahedron]", "Tl2": "8 Tl (4 at 3.43 and 4 at 3.54 Å) and 4 Pb at 3.53 Å [cuboctahedron]", "Pb": "4 Sn at 3.37 Å, 4 Pb at 3.43 Å and 4 Tl at 3.53 Å [cuboctahedron]", "Sn": "4 Pb at 3.37 Å, 4 Sn at 3.43 Å and 4 Tl at 3.44 Å [cuboctahedron]"}, "lowest_mixture_of_other_formulas": [{"formula": "Tl4Pb5", "space_group": "I4/mmm", "share_of_atoms": 0.45, "formation_energy_eV_per_atom": -0.021, "structure_is_from": "Alexandria"}, {"formula": "Tl", "share_of_atoms": 0.3}, {"formula": "Sn", "share_of_atoms": 0.25}], "energy_above_that_mixture_meV_per_atom": 42}, "notes_on_the_results": {"notes": ["DFT reaches this structure both by itself and after a learned potential has taken the relaxation's first steps. No distortion of lower symmetry was looked for, except any that an order of spins or orbitals brings, so the crystal may be unstable against one.", "The crystal's strongest bonds, judged by their lengths, formed layers before its relaxation, and now form a three-dimensional network. A bond that joins them, Tl–Tl, has shortened from 3.89 to 3.54 Å.", "No lower state came from starting with parallel or opposed spins."], "on_the_method": {"known_error": "On compounds with a large volume per atom in our tests, it missed measured formation enthalpies by 0.06 eV per atom and volumes by 1.7% on average. Its competing phases and elements may have used any of our builds. Put on one zero, their energies agreed within 0.13 meV per atom in nine of ten, but about one magnetic run in fifty ended in another state."}}, "run_times": {"relaxation_and_ground_state": ["r²SCAN+rVV10 single point, 11 runs: from 3 s (4 atoms, 300 k-points, light settings) to 8 s (8 atoms, 144 k-points, spin-polarised, light settings) on 4 vCPUs (AMD EPYC), summing to 57 s.", "r²SCAN+rVV10 relaxation, 4 runs (4 atoms): from 5 s (128 k-points, 4 steps) to 11 s (324 k-points, 8 steps) on 4 vCPUs (AMD EPYC), summing to 30 s.", "r²SCAN+rVV10 relaxation (4 atoms, 1,800 k-points, 6 steps): 29 s on 16 vCPUs (Intel Xeon).", "r²SCAN+rVV10 single point with band energies (4 atoms, 384 k-points, bands at 196 k-points): 8 s on 4 vCPUs (AMD EPYC).", "r²SCAN+rVV10 single point with density of states (4 atoms, 1,152 k-points): 11 s on 4 vCPUs (AMD EPYC).", "r²SCAN+rVV10+SOC single point with density of states (4 atoms, 1,152 k-points): 20 s on 16 vCPUs (Intel Xeon).", "Together these used 20 vCPU-minutes."]}}